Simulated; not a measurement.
{"formula": "CaGeO3", "space_group": "Pnma", "property": "the elastic constants, and the bulk, shear and Young's moduli, in HSE06+D3", "method": {"name": "small strains in HSE06, starting from the crystal as relaxed in HSE06+D3", "program": "dft", "run_in": "HSE06+D3", "as_run": ["The DFT code strained the relaxed crystal in HSE06+D3. Its stresses are corrected for a coarse k-mesh by runs of r²SCAN+rVV10."], "in_general": "The crystal is relaxed in HSE06, with D3 dispersion if its ground state is in HSE06+D3 or has layers, chains or molecules, and strained slightly along each independent direction, in its magnetic order. Each cell's atoms are relaxed on a coarse k-mesh, and r²SCAN's change of stress on a fine one corrects for that, except in magnetic, correlated or nearly gapless insulators. The moduli are Hill's means at 0 K. The DFT code relaxes the crystal and each strained cell's atoms, and gives the stresses. Our own scripts combine them and fit the constants."}, "notes": ["The DFT code strained the relaxed crystal in HSE06+D3. Its stresses are corrected for a coarse k-mesh by runs of r²SCAN+rVV10."], "structure": {"cell": {"a": 5.239, "b": 7.383, "c": 5.214}, "sites": [["Ca", "4c", 0.0349, 0.25, 0.4931], ["Ge", "4a", 0, 0, 0], ["O", "4c", 0.4885, 0.25, 0.5673], ["O", "8d", 0.2142, 0.5349, 0.7134]], "relaxed_in": "HSE06+D3", "starting_structure": "a calculated one from the Materials Project"}, "values": {"bulk_modulus_in_HSE06+D3_in_GPa": 213, "shear_modulus_in_HSE06+D3_in_GPa": 123, "Young's_modulus_in_HSE06+D3_in_GPa": 310}, "notes_on_the_results": {"notes": ["Elastic constants in GPa (atoms relaxed under strains of about 1%, x along a and y in the plane of a and b): C₁₁ = 364, C₁₂ = 136, C₁₃ = 123, C₂₂ = 357, C₂₃ = 155, C₃₃ = 368, C₄₄ = 141, C₅₅ = 103, C₆₆ = 157.", "A polycrystal, by Hill's mean: bulk modulus 213 GPa, shear modulus 123 GPa, Young's modulus 310 GPa, Poisson's ratio 0.26.", "Held at HSE06+D3's lattice and not its own, and with its atoms relaxed, r²SCAN+rVV10 gives a bulk modulus of 223 GPa and a shear modulus of 123 GPa."]}, "run_times": {"this_calculation": ["r²SCAN+rVV10 relaxation in a fixed cell for the elastic constants, 7 runs (20 atoms, 96 k-points): from 7 s (3 steps) to 21 s (5 steps) on 16 vCPUs, summing to 1.7 min.", "HSE06+D3 relaxation in a fixed cell for the elastic constants, 6 runs (20 atoms, 3×3×3 k-mesh): from 13 s to 52 s (both of those: 3 steps) on 16 vCPUs, summing to 2.7 min.", "r²SCAN+rVV10 single point for the elastic constants, 6 runs (20 atoms, 3×3×3 k-mesh): 5 s each on 4 vCPUs (AMD EPYC), summing to 30 s.", "r²SCAN+rVV10 single point for the elastic constants, 6 runs (20 atoms, 96 k-points): 5 to 9 s each on 16 vCPUs, summing to 41 s.", "Together these used 83 vCPU-minutes."]}}